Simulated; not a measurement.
{"formula": "Y3Ru2Tl", "space_group": "P4/mmm", "property": "Bader charges", "method": {"name": "r²SCAN, with Bader's analysis of the density", "program": "our DFT code", "known_error": "In our tests on over 100 crystals, our DFT code's and VASP's mean charges of an element differed by 0.01 e in the median, and by about 0.3 e at most, in perchlorates, where our DFT code's match a calculation with all the electrons."}, "notes": ["A Bader charge is not an oxidation state: in a salt it's usually smaller, and in an alloy it also counts how the atoms share the space.", "Our own script averages the atoms' charges, and gives any maximum of the density on a bond between two like atoms of a non-metal or metalloid to those atoms.", "Electrons between the atoms, as in an electride, count as an atom's unless the density has a maximum there.", "The values leave out spin–orbit coupling."], "values": {"mean_charges_e": {"Y": 1.52, "Ru": -1.75, "Tl": -1.05}, "mean_basin_volumes_Å3": {"Y": 15.6, "Ru": 26.7, "Tl": 32.7}}, "structure": {"cell": {"a": 3.459, "c": 11.109}, "sites": [["Y", "1a", 0, 0, 0], ["Y", "2g", 0, 0, 0.2973], ["Ru", "2h", 0.5, 0.5, 0.1557], ["Tl", "1d", 0.5, 0.5, 0.5]], "relaxed_in": "r²SCAN", "starting_structure": "a calculated one from the Alexandria database"}, "ground_state": {"method": "r²SCAN", "program": "our DFT code", "energy_above_hull_meV_per_atom": 3, "magnetic_order": "none"}, "run_times": {"this_property": ["Our DFT code, r²SCAN single point with Bader charges (6 atoms, 600 k-points): 21 s on 4 vCPUs (Intel Xeon)."]}}